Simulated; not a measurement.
{"formula": "HfCuIn2", "space_group": "P4/mmm", "property": "plasma frequency and Fermi velocity", "method": {"name": "r²SCAN", "program": "The DFT code and BoltzTraP2 26.3.1", "known_error": "In our tests on 28 metals, its plasma frequencies missed the measured ones by 13% in the median and were mostly too high, most of all in the magnets Fe and FeSn, at 1.7 and 2.6 times the measured."}, "notes": ["BoltzTraP2 interpolated the bands from 252 irreducible k-points. The sums over the Fermi surface are at 300 K, without spin–orbit coupling. The plasma frequency is Drude's, unscreened. All electrons are taken to have one mean free path λ, which isn't calculated. Correlations that make electrons heavier are left out."], "structure": {"cell": {"a": 4.267, "c": 4.184}, "sites": [["Hf", "1a", 0, 0, 0], ["Cu", "1c", 0.5, 0.5, 0], ["In", "2e", 0, 0.5, 0.5]], "relaxed_in": "r²SCAN", "starting_structure": "a calculated one from the Alexandria database"}, "values": {"plasma_frequency_eV": 4.88, "rms_fermi_velocity_1e5_m_per_s": 7.36, "resistivity_times_mean_free_path_1e-16_ohm_m2": 16.3, "lowest_plasma_frequency_eV": 4.78, "highest_plasma_frequency_eV": 5.07, "resistivity_times_mean_free_path_along_best_axis_1e-16_ohm_m2": 15.0, "resistivity_times_mean_free_path_along_worst_axis_1e-16_ohm_m2": 17.1}, "ground_state": {"method": "r²SCAN", "program": "dft", "energy_above_hull_meV_per_atom": 65, "magnetic_order": "none"}, "notes_on_the_results": {"notes": ["The plasma frequency is 4.78 eV in the ab plane and 5.07 along c, with a root mean square of 4.88. On their own k-mesh, these sums have 0.32 states per eV and atom at the Fermi level.", "The resistivity times λ is 17.1 × 10⁻¹⁶ Ω m² in the ab plane and 15.0 along c, with a harmonic mean of 16.3."]}, "run_times": {"this_property": ["r²SCAN single point with band energies, 3 runs (4 atoms, 588 k-points): from 8 s (bands at 105 k-points) to 15 s (bands at 320 k-points) on 4 vCPUs (AMD EPYC), summing to 32 s.", "BoltzTraP2, band interpolation and Boltzmann transport, 2 runs (4 atoms, 3 bands): 6 s (105 irreducible k-points) and 8 s (252 irreducible k-points) on 4 vCPUs (AMD EPYC).", "Together these used 3.1 vCPU-minutes."]}}